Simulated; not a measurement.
{"property": "how strain changes a point defect's energies", "host": "WC-type TaN", "formula": "TaN", "defect": "Y on a site of Ta", "symbol": "Y_Ta", "method": "Plane-wave PAW DFT, in a supercell of 96 sites with 5×5×4 k-points, Methfessel–Paxton smearing of 0.2 eV and the defect's own symmetry, at 0 K and without vibrations, dispersion or spin–orbit coupling. It started on that site and was rattled and relaxed, and no other site was searched. PBEsol relaxed the atoms to 0.005 eV/Å without strain, and to 0.01 at each strain of the series. r²SCAN and RPBE each moved the atoms again, without strain. Each method has its own lattice and elastic constants, and its cutoff's middle is 510 eV in PBEsol, 570 eV in r²SCAN and 510 eV in RPBE. Each relaxed cell was searched for lower electronic states of that symmetry. A strained one starts from the unstrained structure and magnetic order, so another form may come lower under strain. Dipoles come from the stress less the perfect supercell's, averaged over the defect's own symmetry.", "known_error": "On about 4×4×4 k-points the main method (PBEsol, or RPBE in Fe, Co and Ni) missed 63 measured volumes of solutes and vacancies in elemental metals by just over 25% of their mean size on average, with every clear sign right, which narrowly fails a mark that was set beforehand. It was worst in iron and for both vacancies that were checked, whose contractions came out about twice the measured ones. No compound was checked. The series' departures from straight lines depend on the k-mesh, and are unsure.", "definitions": "Strain and stress are positive in tension. The conventional cell's a lies along x and its b in the plane of x and y, and tensors are listed as xx, yy, zz, yz, xz and xy. The elastic dipole is minus the formation energy's slope in the strain, with the atoms' chemical potentials fixed. The relaxation volume is that energy's slope in the pressure, where 1 Å³ is 6.24 meV/GPa. It's the crystal's change of volume at a fixed number of sites. An atom's listed neighbours are only its nearest, and may leave out bonds that are over about a tenth longer. Under biaxial strain the crystal is a film on the named plane with a free face, and under uniaxial stress a bar along the named direction with free sides, both by linear elasticity.", "notes": ["In this host the slopes under biaxial strain or uniaxial stress may depend on the k-mesh. In three of eight repeats on a finer k-mesh in non-cubic metals, a single defect's slope under biaxial strain or uniaxial stress moved by 12 to 17%, while its volume held.", "In r²SCAN the program doubted the state or energy of the defect (replaced_spins)."], "host_crystal": {"space_group": "P-6m2", "a_b_c_Å": {"PBEsol": [2.924, 2.924, 2.871], "r²SCAN": [2.936, 2.936, 2.885], "RPBE": [2.964, 2.964, 2.913]}, "volume_per_atom_Å3": {"PBEsol": 10.63, "r²SCAN": 10.77, "RPBE": 11.08}, "bulk_modulus_GPa": {"PBEsol": 359, "r²SCAN": 356, "RPBE": 319}, "elastic_constants_in_PBEsol_GPa": {"C11": 666, "C12": 216, "C13": 156, "C33": 852, "C44": 254, "C66": 225}}, "structure_in_PBEsol": {"point_group_within_0.04_Å": "-6m2", "in_words": "One Y has 6 N at 2.31 Å, and lies on a site of Ta, which in the perfect crystal has 6 neighbours at a mean 2.22 Å.", "nearest_atoms_Å": ["Y 0.00 0.00 0.00", "N 0.00 1.76 -1.50", "N 1.52 -0.88 -1.50", "N -1.52 -0.88 -1.50", "N 0.00 1.76 1.50", "N 1.52 -0.88 1.50", "N -1.52 -0.88 1.50"]}, "change_in_the_cell's_moment_μB": {"PBEsol": 0.0, "r²SCAN": 1.0, "RPBE": 0.0}, "guest's_moment_μB": {"PBEsol": 0.0, "r²SCAN": 0.1, "RPBE": 0.0}, "Bader_charges_and_volumes_in_PBEsol": "Y +1.51 e and 11.3 Å³; the perfect host's N -1.57 e and 9.6 Å³; the perfect host's Ta +1.57 e and 11.6 Å³", "elastic_dipole_eV": {"PBEsol": [13.6, 13.6, 9.5, 0.0, 0.0, 0.0], "r²SCAN": [15.1, 15.1, 10.5, 0.0, 0.0, 0.0], "RPBE": [13.8, 13.8, 10.1, 0.0, 0.0, 0.0]}, "relaxation_volume_Å3": {"PBEsol": 5.5, "r²SCAN": 6.2, "RPBE": 6.4}, "slopes_of_the_formation_energy": {"meV_per_%_of_biaxial_strain": {"(0 0 1)": {"PBEsol": -238, "r²SCAN": -266, "RPBE": -241}}, "meV_per_%_of_strain_under_uniaxial_stress": {"[1 0 0]": {"PBEsol": -84, "r²SCAN": -94, "RPBE": -85}}}, "agreement_of_the_methods": "Each of the defect's volumes and slopes has 3 methods. Of the 3 that aren't close to zero, they agree on every sign, and their range is a median 11% of the largest size.", "series_in_PBEsol": {"hydrostatic_pressure": {"volume_change_%": [-1.5, 0.0, 1.5], "pressure_GPa": [5.57, 0.0, -5.19], "defect": {"change_in_formation_energy_meV": [185, 0, -187], "mean_distance_from_Y_to_its_6_nearest_N_Å": [2.298, 2.311, 2.324]}}, "biaxial_strain_on_(0 0 1)": {"strain_%": [-2.0, -1.0, 0.0, 1.0, 2.0], "stress_GPa": [-17.87, -8.59, 0.0, 7.93, 15.24], "volume_change_per_unit_strain": 1.63, "defect": {"change_in_formation_energy_meV": [466, 235, 0, -240, -485], "mean_distance_from_Y_to_its_6_nearest_N_Å": [2.289, 2.3, 2.311, 2.323, 2.335]}}, "uniaxial_stress_along_[1 0 0]": {"strain_%": [-1.0, 0.0, 1.0], "stress_GPa": [-6.01, 0.0, 5.63], "volume_change_per_unit_strain": 0.58, "defect": {"change_in_formation_energy_meV": [82, 0, -86], "mean_distance_from_Y_to_its_6_nearest_N_Å": [2.307, 2.311, 2.315]}}}, "run_times": ["PBEsol relaxation, in the DFT code (96 atoms): 45 s on 32 vCPUs (Intel Xeon).", "PBEsol relaxation and search for lower states of the perfect supercell, in the DFT code (96 atoms): 102 s on 32 vCPUs (AMD EPYC).", "PBEsol relaxation and search for lower states, in the DFT code (96 atoms): 352 s on 32 vCPUs (AMD EPYC).", "PBEsol relaxations and searches for lower states under strain of the perfect supercell, in the DFT code, 3 runs (96 atoms): 244 to 500 s each on 32 vCPUs (AMD EPYC).", "PBEsol relaxations and searches for lower states under strain, in the DFT code, 3 runs (96 atoms): 947 to 2,041 s each on 32 vCPUs (Intel Xeon).", "r²SCAN relaxation and search for lower states of the perfect supercell, in the DFT code (96 atoms): 177 s on 32 vCPUs (AMD EPYC).", "r²SCAN relaxation and search for lower states, in the DFT code (96 atoms): 1,737 s on 32 vCPUs (Intel Xeon).", "RPBE relaxation and search for lower states of the perfect supercell, in the DFT code (96 atoms): 99 s on 32 vCPUs (AMD EPYC).", "RPBE relaxation and search for lower states, in the DFT code (96 atoms): 1,125 s on 32 vCPUs (Intel Xeon)."]}